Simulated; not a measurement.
{"formula": "SmCo4B4", "space_group": "P4_2/n", "property": "plasma frequency and Fermi velocity", "method": {"name": "r²SCAN", "program": "Our DFT code and BoltzTraP2 26.3.1", "known_error": "In our tests on 28 metals, its plasma frequencies missed the measured ones by 13% in the median and were mostly too high, most of all in the magnets Fe and FeSn, at 1.7 and 2.6 times the measured."}, "notes": ["BoltzTraP2 interpolated the bands from 3503 irreducible k-points. The sums over the Fermi surface are at 300 K, without spin–orbit coupling. The plasma frequency is Drude's, unscreened. All electrons are taken to have one mean free path λ, which isn't calculated. Correlations that make electrons heavier are left out.", "These are the figures of the magnetic order that is given, and can change much with that order.", "The remaining notes are on the crystal's structure and ground state.", "Sm is calculated as trivalent, with its 4f electrons held in the core, so their moment and levels are left out. Its PAW file is pslibrary's, regenerated with an added f projector that was set by agreement with VASP."], "caution": "The crystal's structure or ground state is in some doubt; see the notes after the results.", "structure": {"origin_choice": 2, "cell": {"a": 6.981, "c": 3.768}, "sites": [["Sm", "2a", 0.25, 0.25, 0.25], ["Co", "8g", 0.1083, 0.6342, 0.1439], ["B", "8g", 0.0467, 0.9119, 0.1469]], "relaxed_in": "r²SCAN", "starting_structure": "a calculated one from the Materials Project"}, "values": {"plasma_frequency_eV": 1.43, "rms_fermi_velocity_1e5_m_per_s": 1.44, "resistivity_times_mean_free_path_1e-16_ohm_m2": 38.1, "lowest_plasma_frequency_eV": 1.13, "highest_plasma_frequency_eV": 1.9, "resistivity_times_mean_free_path_along_best_axis_1e-16_ohm_m2": 25.6, "resistivity_times_mean_free_path_along_worst_axis_1e-16_ohm_m2": 50.4}, "ground_state": {"method": "r²SCAN", "program": "our DFT code", "energy_above_hull_meV_per_atom": 0, "magnetic_order_without_4f_moments": "antiferromagnetic", "kind_of_order_is_decided_in_this_method": false}, "notes_on_the_results": {"notes": ["The plasma frequency is 1.13 eV in the ab plane and 1.90 along c, with a root mean square of 1.43. On their own k-mesh, these sums have 0.39 states per eV and atom at the Fermi level.", "The resistivity times λ is 50.4 × 10⁻¹⁶ Ω m² in the ab plane and 25.6 along c, with a harmonic mean of 38.1.", "The remaining notes are on the crystal's structure and ground state.", "One compound that might be among its lowest competing phases, Sm₁₁Co₄₀B₄₀ (from the Materials Project, space group P-42_1c, with 182 atoms in its primitive cell), went uncalculated, so the energy above the hull may be too low.", "Learned potentials relaxed some other structures of this formula and put them higher, and DFT didn't calculate them, so one may still be lower.", "The magnetic order is undecided, since the lowest states are too close to rank with confidence. DFT often gives a metal weak moments, outside its 4f shells, that the real one lacks, so this one's may not be real."]}, "run_times": {"this_property": ["Our DFT code, r²SCAN single point with band energies, 30 runs (36 atoms, 256 k-points, spin-polarised): from 1.9 min (bands at 60 k-points) to 5.1 min (bands at 270 k-points) on 16 vCPUs (AMD EPYC), summing to 1.7 h.", "BoltzTraP2, band interpolation and Boltzmann transport, 4 runs (36 atoms, 22 bands): from 5 s (424 irreducible k-points) to 9 s (1,233 irreducible k-points) on 4 vCPUs, summing to 30 s.", "BoltzTraP2, band interpolation and Boltzmann transport (36 atoms, 22 bands, 3,503 irreducible k-points): 43 s on 32 vCPUs (AMD EPYC).", "Together these used 28 vCPU-hours."]}}